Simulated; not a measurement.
{"formula": "Rb4Ac3BiS8", "space_group": "R-3m", "property": "refractive index and optical absorption", "method": {"name": "r²SCAN+rVV10 by independent particles, moved to HSE06's gap, without excitons, local fields, phonons or spin–orbit coupling", "program": "dft", "known_error": "In our tests on 54 crystals with direct gaps over 1.2 eV, it missed the refractive index measured below the gap by 3% on average, while Abbe numbers were about a quarter too high, and absorption near the edge was often only half the measured."}, "notes": ["If p, d or f levels of Bi form a band edge, spin–orbit coupling mixes them, which can shrink the spread between polarisations.", "The onsets share the error of HSE06's gap. In our tests on 56 compounds of Tl, Pb or Bi, HSE06 without spin–orbit coupling missed the measured gap by 0.5 eV on average, and was usually too wide.", "Coordinates of k are in the reciprocal axes of the conventional cell.", "The remaining notes are on the crystal's structure and ground state.", "Without spin–orbit coupling, the gap in r²SCAN+rVV10 of a compound of Pb, Bi or Po can be far wider than the real one, as it is in PbTe and Bi₂Te₃.", "With spin–orbit coupling a gap in r²SCAN+rVV10 is usually too narrow, so it needn't be nearer the real one than the gap without."], "caution": "Some of these results are doubtful; see the notes after them.", "structure": {"cell": {"a": 8.722, "c": 22.906}, "sites": [["Rb", "3a", 0, 0, 0], ["Rb", "9e", 0.5, 0, 0], ["Bi", "3b", 0, 0, 0.5], ["Ac", "9d", 0.5, 0, 0.5], ["S", "6c", 0, 0, 0.2364], ["S", "18h", 0.1615, 0.8385, 0.5684]], "relaxed_in": "r²SCAN+rVV10", "starting_structure": "a calculated one from the Alexandria database"}, "values": {"refractive_index_at_long_wavelengths": 2.23, "electronic_permittivity": 4.96, "refractive_index_at_589_nm": 2.36, "refractive_index_at_589_nm_by_polarisation": {"across c": 2.41, "along c": 2.25}, "birefringence_at_long_wavelengths": 0.123, "birefringence_at_589_nm": 0.16, "abbe_number": 12, "onset_of_direct_absorption_at_1_per_μm_eV": 3.6, "onset_above_band_gap_eV": 0.13, "onset_of_direct_absorption_at_10_per_μm_eV": 3.81, "direct_absorption_at_589_nm_per_μm": 0, "efficiency_of_an_ideal_solar_cell_0.5_μm_thick_by_direct_absorption_percent": 0.8}, "ground_state": {"method": "r²SCAN+rVV10", "program": "dft", "energy_above_hull_meV_per_atom": 7, "magnetic_order": "none"}, "notes_on_the_results": {"notes": ["Every transition is moved up by 0.40 eV, which makes the least direct gap 3.60 eV, as in HSE06. The band gap in HSE06 is 3.47 eV, and without phonons nothing is absorbed between the two. The calculated cell is nearly 4 copies of a smaller one, whose bands it folds together, so the least direct gap here may be an indirect gap of that smaller cell.", "The transition across r²SCAN+rVV10's least direct gap, at the zone-boundary point k = (0.5, 0, 0.5) in this cell's folded zone, is allowed: its Kane energy 2|p|²/m is 2.75 eV, as a mean over polarisations (4.0 across c and 0.20 along c).", "Some polarisation reaches 1 per μm at 3.60 eV, and at 3.76 eV all of them do, a spread of 0.16 eV. By axis, it is first reached at 3.60 eV across c and 3.76 eV along c.", "Up to 11 eV, the mean ε₂, smoothed by 0.1 eV, has peaks of 9.4 at 4.4 eV and 5.7 at 7.5 eV.", "Spin–orbit coupling, which is left out, narrows the band gap by 0.58 eV, and may move the onsets by as much. A solar cell's efficiency could be far from this one."]}, "run_times": {"this_property": ["HSE06 single point with band energies (16 atoms, 16 k-points, bands at 4 k-points): 35 s on 32 vCPUs (Intel Xeon).", "r²SCAN+rVV10 single point with independent-particle optics, 2 runs (16 atoms, 50 k-points): 95 s (1 k-point for the optics, 73 empty bands) and 17 min (124 empty bands, k·p interpolation between the k-points) on 4 vCPUs (Intel Xeon).", "Together these used 93 vCPU-minutes."]}}